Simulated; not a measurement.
{"formula": "BaIn(BF4)F2", "space_group": "P1", "property": "relaxed structure and formation energy", "method": {"name": "r²SCAN+rVV10", "program": "dft", "known_error": "On layered crystals in our tests, it missed measured formation enthalpies by 0.08 eV per atom and volumes by 1.9% on average; but in 131 F-rich crystals, r²SCAN+rVV10, mostly without a U, made every volume smaller than the measured one, by 6% on average. Its competing phases and elements may have used any of our builds. Put on one zero, their energies agreed within 0.13 meV per atom in nine of ten, but about one magnetic run in fifty ended in another state."}, "notes": ["The hull is built from a list of measured and predicted phases of these elements, in the same method. Most of those were relaxed by a learned potential and then loosely by DFT, which in a few left the potential's cell as it was.", "A label such as F1 counts that element's sites, in the structure's order.", "The formation energy is relative to bcc Ba, fcc In, α-rhombohedral B and F₂ molecules.", "Our list of phases has no other structure of this formula, so none was compared.", "The gap of a halide in r²SCAN+rVV10 is typically 25 to 35% too narrow, by our tests."], "caution": "Some of these results are doubtful; see the notes after them.", "values": {"formation_energy_eV_per_atom": -3.25, "energy_above_hull_meV_per_atom": 63, "cohesive_energy_eV_per_atom": 5.08, "band_gap_eV": 3.85, "gap_is_direct": false, "least_direct_gap_eV": 4.44, "density_g_per_cm3": 4.52, "volume_Å3_per_atom": 15.38, "magnetic_order": "none", "dimensions_of_bonding": 3, "is_polar": true, "nearest_neighbours_Å": {"B–F": 1.39, "In–F": 2.27, "Ba–F": 2.57}, "neighbours": {"Ba": "11 F at 2.57 to 3.25 Å", "In": "3 F (1 at 2.27, 1 at 2.30 and 1 at 2.85 Å, the nearest two 78° apart) [InF₃, with angles of 69, 71 and 78°; 1 more F at 3.02 Å]", "B": "4 F (1 at 1.39, 1 at 1.40 and 2 at 1.41 Å)", "F1 and F5": "1 In at 2.27 to 2.30 Å and 2 Ba at 2.57 to 2.66 Å", "F2": "1 B at 1.39 Å, 1 In at 2.85 Å (B–F–In 126°) and 1 Ba at 3.25 Å", "F3, F4 and F6": "1 B at 1.40 to 1.41 Å and 2 Ba at 2.79 to 3.01 Å"}, "shortest_distances_of_other_pairs_Å": {"Ba–B": 3.53, "Ba–In": 3.92}, "lowest_mixture_of_other_formulas": [{"formula": "Ba(BF4)2", "space_group": "C2/m", "share_of_atoms": 0.611, "formation_energy_eV_per_atom": -3.538, "structure_is_from": "the Materials Project"}, {"formula": "Ba3In2F12", "space_group": "P4/mbm", "share_of_atoms": 0.315, "formation_energy_eV_per_atom": -3.655, "structure_is_from": "the Materials Project"}, {"formula": "In", "share_of_atoms": 0.074}], "energy_above_that_mixture_meV_per_atom": 63}, "structure": {"cell": {"a": 4.486, "b": 4.787, "c": 7.207, "alpha": 70.2, "beta": 73.05, "gamma": 90.13}, "sites": [["Ba", "1a", 0, 0, 0], ["In", "1a", 0.6384, 0.7315, 0.6136], ["B", "1a", 0.2704, 0.3619, 0.2964], ["F", "1a", 0.1312, 0.5822, 0.8309], ["F", "1a", 0.2614, 0.1968, 0.4977], ["F", "1a", 0.3895, 0.6602, 0.2406], ["F", "1a", 0.4594, 0.2428, 0.154], ["F", "1a", 0.5921, 1.0239, 0.8091], ["F", "1a", 0.9685, 0.3591, 0.2751]], "relaxed_in": "r²SCAN+rVV10", "before_relaxation": {"source": "a calculated one from the Alexandria database", "space_group": "P1", "cell": {"a": 4.77, "b": 4.891, "c": 7.291, "alpha": 72.74, "beta": 74.12, "gamma": 87.47}, "sites": [["Ba", "1a", 0, 0, 0], ["In", "1a", 0.6025, 0.6788, 0.645], ["B", "1a", 0.2383, 0.3112, 0.3326], ["F", "1a", 0.1151, 0.5545, 0.8565], ["F", "1a", 0.2528, 0.1796, 0.5299], ["F", "1a", 0.2753, 0.613, 0.2827], ["F", "1a", 0.4566, 0.2084, 0.195], ["F", "1a", 0.5682, 0.9832, 0.846], ["F", "1a", 0.9618, 0.2452, 0.3138]]}}, "notes_on_the_results": {"notes": ["DFT reaches this structure both by itself and after a learned potential has taken the relaxation's first steps. No distortion of lower symmetry was looked for, except any that an order of spins or orbitals brings, so the crystal may be unstable against one.", "The crystal's relaxation moved far from the starting structure.", "Through its 11 F, Ba shares faces with 2 Ba and 1 In, edges with 2 Ba and 2 B, and corners with 2 In and 3 B. Through its 3 F, In shares a face with 1 Ba, and corners with 2 Ba and 1 B. Through its 4 F, B shares edges with 2 Ba, and corners with 3 Ba and 1 In.", "No moments survive from a start with parallel spins.", "The band gap is indirect, from the zone-boundary point k = (0.5, −0.5, 0) to the zone-boundary point k = (0, 0, 0.5). The least direct gap lies at the zone-boundary point k = (0.5, 0, 0.5). Here k is in the reciprocal axes of the conventional cell."]}, "run_times": {"relaxation_and_ground_state": ["The learned potential PET-MAD, first guess at the structure, which DFT may not use (9 atoms): 15 s on 4 vCPUs (AMD EPYC).", "r²SCAN+rVV10 single point, 2 runs (9 atoms, 72 k-points, spin-polarised): 18 to 24 s each on 4 vCPUs (AMD EPYC).", "r²SCAN+rVV10 single point (9 atoms, 280 k-points): 14 s on 16 vCPUs (AMD EPYC).", "r²SCAN+rVV10 relaxation, 3 runs (9 atoms): from 7 s (48 k-points, 2 steps) to 17 s (72 k-points, 9 steps) on 16 vCPUs (AMD EPYC), summing to 37 s.", "r²SCAN+rVV10 single point with band energies (9 atoms, 84 k-points, bands at 246 k-points): 14 s on 16 vCPUs (AMD EPYC).", "r²SCAN+rVV10 single point with band energies (9 atoms, 84 k-points, bands at 36 k-points): 19 s on 4 vCPUs (AMD EPYC).", "Together these used 22 vCPU-minutes."]}}